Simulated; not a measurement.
{"formula": "BaZrSe2S", "space_group": "P4/mmm", "property": "effective masses", "method": {"name": "r²SCAN+rVV10 without spin–orbit coupling or phonons, as the bare bands' conductivity masses, averaged over each edge's carriers at 300 K", "program": "The DFT code and BoltzTraP2 26.3.1", "known_error": "In our tests against HSE06 with spin–orbit coupling, r²SCAN's mean masses were 8% off for the electrons of 12 semiconductors and 13% off for the holes of nine, which were mostly too light."}, "notes": ["A carrier's mass is the harmonic mean over directions.", "The distance to the next band is the least at one k-point, among the states within 0.1 eV of the edge.", "Spin–orbit coupling splits a degenerate valence top, and can make the holes' density-of-states mass lighter."], "caution": "The crystal's structure or ground state is in some doubt; see the notes after the results.", "values": {"electron_mass_mₑ": 0.25, "electron_masses_by_direction_mₑ": {"in the ab plane": 0.18, "along c": 0.99}, "electron_density_of_states_mass_mₑ": 0.49, "effective_density_of_conduction_states_at_300_K_per_cm3": 8.7e+18, "conduction_bottom_at": "Γ", "distance_to_the_next_conduction_band_eV": 0.0, "hole_mass_mₑ": 0.84, "hole_masses_by_direction_mₑ": {"in the ab plane": 0.78, "along c": 1.0}, "hole_density_of_states_mass_mₑ": 2.0, "effective_density_of_valence_states_at_300_K_per_cm3": 7.3e+19, "valence_top_at": "A", "distance_to_the_next_valence_band_eV": 0.0}, "structure": {"cell": {"a": 5.265, "c": 4.97}, "sites": [["Ba", "1a", 0, 0, 0], ["Zr", "1d", 0.5, 0.5, 0.5], ["Se", "2e", 0, 0.5, 0.5], ["S", "1c", 0.5, 0.5, 0]], "relaxed_in": "r²SCAN+rVV10", "starting_structure": "a calculated one from the Alexandria database"}, "ground_state": {"method": "r²SCAN+rVV10", "program": "dft", "energy_above_hull_meV_per_atom": 75, "magnetic_order": "none"}, "notes_on_the_results": {"notes": ["Two bands meet at the valence top, to within 5 meV.", "The remaining notes are on the crystal's structure and ground state.", "In r²SCAN+rVV10, a gap as narrow as this crystal's is often half the real one, or less."]}, "run_times": {"this_property": ["r²SCAN+rVV10 single point with band energies, 2 runs (5 atoms, 180 k-points): 9 s (bands at 48 k-points) and 11 s (bands at 213 k-points) on 4 vCPUs (AMD EPYC).", "r²SCAN+rVV10 single point with band energies, 4 runs (5 atoms, 180 k-points): from 5 s (bands at 247 k-points) to 7 s (bands at 320 k-points) on 16 vCPUs (AMD EPYC), summing to 22 s.", "BoltzTraP2, band interpolation and Boltzmann transport (5 atoms, 6 bands, 718 irreducible k-points): 25 s on 4 vCPUs (AMD EPYC).", "Together these used 8.9 vCPU-minutes."]}}